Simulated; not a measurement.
{"formula": "CaCuSb", "space_group": "P6_3/mmc", "property": "point defect", "of": {"defect": "Cu on Ca's site"}, "method": {"name": "r²SCAN supercell at one k-point, searched from several starting structures in PBEsol, corrected for its size, and set against HSE06's band edges", "program": "VASP 6.6.1, with our DFT code for the band edges and the permittivity, and pydefect 0.10.1 for the correction", "known_error": "This sort of defect wasn't checked systematically, but donors' levels deeper than 0.1 eV were 0.4 eV from measured ones on average, and anion vacancies' 0.6 eV; formation energies were 0.5 eV off for Schottky and Frenkel pairs, nearly all in halides, and a like calculation of neutral oxygen vacancies was 0.8 eV off; those tests had no host whose gap r²SCAN closes."}, "notes": ["Charges from +1 to −3 were calculated, in a supercell of 48 atoms whose images lie 11.3 Å apart. There, at one mean-value k-point, away from Γ, VASP relaxed 13 defect structures with PBEsol, and then, with r²SCAN, the best at each charge that the defect held. A relaxation stops, often at its first step in the second functional, once it is predicted to gain under 4 meV more in the first or 8 meV in the second, and that gain is counted. One that runs out of steps may have up to 50 meV left. The size correction (after Kumagai and Oba) uses a static permittivity of 18 to 24 by axis, from our DFT code's perturbation theory with r²SCAN. That functional gives this crystal next to no gap, so the permittivity is a rough one, from a coarse k-mesh that avoids the points of high symmetry, and with the response to a field in HSE06.", "Where Cu has a partly filled d or f shell, its levels are less sure, since r²SCAN misplaces such a shell."], "caution": "Some of these results are doubtful; see the notes after them.", "values": {"host_band_gap_eV": 0.29, "stable_charges": [0, -1], "transition_levels": [{"charges": "0/-1", "above_valence_band_eV": 0.01, "below_conduction_band_eV": 0.29, "kind": "shallow acceptor"}], "formation_energy_with_fermi_level_at_valence_band_top_eV": {"0": 0.83, "-1": 0.83}, "formation_energy_with_fermi_level_in_mid_gap_eV": 0.69, "growth_for_these_energies": {"favours_the_defect": "most", "chemical_potentials_from_elements_at_0_K_eV": {"Cu": 0.0, "Ca": -2.37}, "in_equilibrium_with": ["elemental Cu", "elemental Sb"]}, "opposite_growth": {"chemical_potentials_from_elements_at_0_K_eV": {"Cu": 0.0, "Ca": -1.39}, "in_equilibrium_with": ["elemental Cu", "solid Ca₁₆Sb₁₁ from Alexandria"], "adds_to_formation_energy_eV": 0.98}}, "structure": {"cell": {"a": 4.432, "c": 8.241}, "sites": [["Ca", "2a", 0, 0, 0], ["Cu", "2c", "1/3", "2/3", 0.25], ["Sb", "2d", "1/3", "2/3", 0.75]], "relaxed_in": "r²SCAN", "starting_structure": "a measured one from the Crystallography Open Database"}, "ground_state": {"method": "r²SCAN", "program": "our DFT code", "energy_above_hull_meV_per_atom": 0, "magnetic_order": "none"}, "notes_on_the_results": {"notes": ["Aligned by the mean electrostatic potential, HSE06's valence-band top lies 0.22 eV below r²SCAN's, and its conduction-band bottom 0.09 eV above r²SCAN's, whose bands overlap by 0.01 eV with the supercell's settings. Since its bands meet or nearly do, r²SCAN's edges needn't be the same states as HSE06's, so whatever rests on them is rough. Spin–orbit coupling is left out, and may narrow that gap by up to a few tenths of an eV. Unless it is said below, a deep level stays put while those edges move, so its depth changes by that edge's shift.", "The level (0/−1) is shallow: no deeper state of its hole was found by a search that began in PBEsol, and a hydrogen-like model with a calculated band mass of 0.17 free-electron masses binds it by under 0.01 eV.", "At a charge of −1, it has 3 Cu at 2.46 to 2.89 Å, 3 Sb at 2.57 to 2.88 Å and 4 Ca at 3.26 to 4.63 Å, where Ca had 6 Cu at 3.29 Å, 6 Sb at 3.29 Å and 8 Ca at 4.12 to 4.43 Å (of which 4 Ca are now 4.40 to 5.70 Å away, 3 Cu are now 3.96 to 4.50 Å away and 3 Sb are now 4.08 to 4.44 Å away), and lies 1.4 Å off the site.", "With so narrow a gap in r²SCAN the bands are far from parabolic, so the band mass is rough, and so is a shallow level's depth. Only the nearest neighbours are listed, so longer bonds may be left out.", "The remaining notes are on the crystal's structure and ground state.", "The ground state's bands, in r²SCAN, touch or overlap only slightly, and that functional can close a real gap.", "Spin–orbit coupling takes the ground state's density of states at the Fermi level from 0.02 to 0.06 per eV per atom."]}, "run_times": {"this_property": ["Our DFT code, r²SCAN single point (6 atoms, 75 k-points): 5 s on 4 vCPUs (AMD EPYC).", "Our DFT code, HSE06 single point with band energies (6 atoms, 144 k-points, bands at 1 k-point): 30 s on 16 vCPUs (AMD EPYC).", "Our DFT code, r²SCAN single point with band energies (6 atoms, 196 k-points, bands at 4 k-points): 7 s on 4 vCPUs (AMD EPYC).", "Our DFT code, r²SCAN DFPT permittivity and Born charges with their ground state, stopped by an error (6 atoms, 75 k-points): 73 s on 16 vCPUs (AMD EPYC).", "Our DFT code, HSE06 DFPT permittivity and Born charges with their ground state (6 atoms, 75 k-points): 12 min on 16 vCPUs (AMD EPYC).", "Our DFT code, r²SCAN DFPT Γ-point phonons with their ground state (6 atoms, 75 k-points): 8.6 min on 4 vCPUs (AMD EPYC).", "pydefect, finite-size charge corrections, 12 runs: 2 to 3 s each on 4 vCPUs (AMD EPYC), summing to 25 s.", "Its runs, timed or not, include those on the perfect crystal, and any on an element, but not those behind its hull of competing phases."]}}